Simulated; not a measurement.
{"property": "capture of carriers at a defect's level", "host": "α-Al₂O₃", "formula": "Al2O3", "space_group": "R-3c", "defect": "La on a site of Al next to a vacancy of Al", "symbol": "La_Al–v_Al", "level": "(0/-1)", "method": "Every value is calculated by DFT, and not measured, in our plane-wave PAW DFT code. Each is under its method's name: the screened hybrid HSE06; DD-r²SCAN, which is r²SCAN with a share of 1/ε∞ = 0.322 of unscreened exact exchange; the middle-range hybrid HISS; or plain r²SCAN, whose gap is too narrow. The cell has 190 sites, on r²SCAN's lattice, with one mean-value k-point and smooth cutoffs centred on 510 eV (HSE06 and HISS) and 540 eV (DD-r²SCAN and r²SCAN). Each charge's start came from a search of many sites, shapes and spins in r²SCAN and HSE06, on an earlier build. HSE06 relaxed those starts. To find two states that a downhill path joins, one charge's structure is then given the other charge and relaxed. Each method relaxed both states at those spins, and followed each along the line through the minima, with closed shells kept unpolarised. Lower electronic states were searched for at both minima's structures, and not at the other points. The points take a looser SCF tolerance than the default, which moved a test's energy by under 0.2 meV. Where the carrier leaves its orbital on the defect, the difference of the two curves is extended as a straight line. Levels have Kumagai and Oba's correction (Phys. Rev. B 89, 195205), and count from that method's own band edges. The ions beyond the cell are added, as a second vibration that a point charge displaces, to the relaxation energies, Huang–Rhys factors, light, barriers and cross-sections. Cross-sections follow Alkauskas, Yan and Van de Walle (Phys. Rev. B 90, 075202), on each method's anharmonic curves. All take HSE06's electron–phonon coupling with the bands within 26 meV of the edge, uncorrected for the cell's charge, and a point charge's Sommerfeld factor at HSE06's harmonic mean mass. That analysis is by our own code. There is no spin–orbit coupling, dispersion term, vibrational entropy or narrowing of the gap by vibrations.", "lab_check": {"result": "This kind missed most of the marks that were set before it was compared with measurements. Only its levels passed. The figures are HSE06's, mostly for Si, Ge and GaN, and no gate oxide or silicon nitride was checked.", "levels": "Passed in HSE06 and DD-r²SCAN, and missed in the other two. 55 of 57 were found, and missed by 0.13 eV on average (10% of the gap), and by up to 0.67. DD-r²SCAN's missed by 0.13, HISS's by 0.18 and r²SCAN's by 0.28. Differences within a host missed by 0.14 eV, which is 90% of their mean size, though those over 0.2 eV had the right sign in 93% of pairs. The only three in oxides (Ga₂O₃ and ZnO) were all about 0.4 eV too shallow (34 to 71% of their depth). HSE06's gaps of GaN and AlN are 8% too narrow, and the other hybrids' 5 to 16% too wide. Oxides' gaps may be further off.", "relaxation_energies": "Missed. 20 were too large by 0.17 eV on average (53% of the measured mean), as an offset and not a factor, and the other hybrids' were larger still. In GaN about 0.07 eV of that comes from how the measured ones are defined. Changes within a host were good to 28%, and those over 0.1 eV had the right sign in 96% of pairs. Ten phonon energies were 37% too low, largely as they leave out the ions beyond the cell.", "light": "Missed. All 16 energies were too low, by 0.45 eV on average (17%; DD-r²SCAN's missed by 12% and HISS's by 11%) and by up to 1.3 in ZnO, though changes over 0.2 eV within a host all had the right sign. Ten widths in GaN were within 11% on average, but their order was unreliable.", "cross_sections": "Missed badly. 30 of 44 got a value. The 16 that release under three times their relaxation energy were off by a median factor of 10, and by up to 10⁵. The other 14 were off by a median factor of about 6,000, and by up to 10¹⁰ or more, nearly all too low, as were all 7 at attractive centres.", "barriers": "Missed. The cross-sections' own had a value for only 11, which missed by 0.02 eV on average, or as much as their size. Of the 16 classical barriers on the curves, 8 were under 0.1 eV, and the rest were 0.12 to 2.3 eV. So a high barrier or a small cross-section here doesn't show that the real capture is slow."}, "known_error": "A random sample, of 69 levels of 25 defects, was repeated in HSE06 in a cell about twice as large, at one k-point. In gaps over 2 eV the levels moved by 0.3% of the gap on average, the relaxation energies by 1.5% of their mean and the barriers by 5% of theirs. In narrower gaps those were 1.3%, 7% and 27%, the last mostly in a few cases. Cross-sections typically moved under twofold, but at worst by over 10⁵ (in Ge). By the later, fuller set of those repeats, about one in nine distances between the minima, and one in seven Huang–Rhys factors, moved by 10% or more. Searching 26 crossings in all coordinates changed their barriers by about 20% of their mean, and lowered 5 by over 0.1 eV. In a small cell, VASP's HSE06 repeated 172 sums of the two relaxation energies to 0.3% of their mean in the wider gaps, and to 0.5% in the narrower. In one more it ended in another electronic state, and was 55% higher. A barrier that rests on an extended curve is rough. Searching 61 defects again, with three times the random moves, found a lower state at 7 of their 183 stable charges (4%).", "definitions": "Q is the mass-weighted distance along the straight line from the higher charge's minimum (x = 0) to the lower's (x = 1). A charge's relaxation energy is its energy at the other's structure above its own minimum. Its phonon energy is from the cell's curvature along Q about that minimum, and its Huang–Rhys factor counts the phonons in its relaxation. A barrier on the curves is the least classical energy at which the two states meet, with the carrier at its band's edge. Tunnelling or a crossing off the line can make a real activation energy far lower, and a repulsive centre's field adds to it. Marcus's is (released − λ)²/4λ, for the mean relaxation energy λ, where the two are within twofold. A capture is inverted if it releases more than the final charge's relaxation energy. Light's energies are vertical ones, between the level and that band's edge. They're given where they lie in the gap and both charges keep the carrier on the defect, and don't show that it glows. A width is at half height, for a Gaussian. It takes one vibration along the line for all those in the cell, and so is narrower than they would give wherever soft and stiff ones both take part. A cross-section is for direct capture by many phonons alone, into one final structure, and is the coefficient over √(3kT/m), with the density-of-states mass. It leaves out capture through excited or hydrogen-like states, other vibrations, Auger capture and light, so a real one can be far larger. The carrier is taken to be in its band, though many oxides trap holes by themselves. A host's atom between the sites, with an empty site beside it, has sometimes just swung aside by about 1 Å, with its bonds whole. A small v is a vacancy.", "notes_with_values_in_HSE06_unless_they_name_another_method": ["Some of these results are doubtful; see the notes after them."], "band_gap_eV": {"HSE06": 8.11, "DD-r²SCAN": 10.15, "HISS": 9.45, "r²SCAN": 7.15}, "level_above_valence_band_eV": {"HSE06": 1.54, "DD-r²SCAN": 2.6, "HISS": 2.06, "r²SCAN": 0.87}, "distance_between_the_minima_u½Å": {"HSE06": 1.9, "DD-r²SCAN": 1.92, "HISS": 1.92, "r²SCAN": 1.7}, "longest_move_of_an_atom_Å": {"HSE06": 0.15, "DD-r²SCAN": 0.17, "HISS": 0.17, "r²SCAN": 0.13}, "part_of_each_relaxation_energy_from_ions_beyond_the_cell_eV": 0.39, "states": [{"charge": 0, "net_spin_μB": 1, "structure_in_HSE06": "One O lies between the sites, with 1 O at 1.44 Å, 2 Al at 1.86 to 1.92 Å and 1 La at 2.42 Å. One La lies 0.90 Å from a 6-fold site of Al, with 9 O at 2.14 to 2.90 Å. A 6-fold site of Al is empty, 2.21 Å from the O and 2.40 Å from the La. A 4-fold site of O is empty, 1.28 Å from the O and 1.15 Å from the La. The two empty sites are 1.86 Å apart. Those two atoms are 2.42 Å apart.", "relaxation_energy_eV": {"HSE06": 1.21, "DD-r²SCAN": 1.61, "HISS": 1.59, "r²SCAN": 0.73}, "phonon_energy_meV": {"HSE06": 49, "DD-r²SCAN": 54, "HISS": 53, "r²SCAN": 40}, "Huang_Rhys_factor": {"HSE06": 20.0, "DD-r²SCAN": 26.0, "HISS": 26.0, "r²SCAN": 12.0}}, {"charge": -1, "net_spin_μB": 0, "structure_in_HSE06": "One O lies between the sites, with 1 O at 1.43 Å, 2 Al at 1.84 to 1.91 Å and 1 La at 2.40 Å. One La lies 0.96 Å from a 6-fold site of Al, with 9 O at 2.15 to 2.96 Å. A 6-fold site of Al is empty, 2.30 Å from the O and 2.32 Å from the La. A 4-fold site of O is empty, 1.32 Å from the O and 1.09 Å from the La. The two empty sites are 1.86 Å apart. Those two atoms are 2.40 Å apart.", "relaxation_energy_eV": {"HSE06": 1.6, "DD-r²SCAN": 1.73, "HISS": 1.73, "r²SCAN": 1.31}, "phonon_energy_meV": {"HSE06": 54, "DD-r²SCAN": 56, "HISS": 56, "r²SCAN": 52}, "Huang_Rhys_factor": {"HSE06": 26.0, "DD-r²SCAN": 27.0, "HISS": 27.0, "r²SCAN": 21.0}}], "electron_capture": {"reaction": "La_Al–v_Al(0) + e⁻ → La_Al–v_Al(-1)", "centre": "neutral", "energy_released_eV": {"HSE06": 6.58, "DD-r²SCAN": 7.55, "HISS": 7.39, "r²SCAN": 6.28}, "barrier_rests_on_an_extended_curve_in": "r²SCAN", "barrier_on_the_curves_eV": {"HSE06": "over 2.5", "DD-r²SCAN": "over 2.5", "HISS": "over 2.5", "r²SCAN": "over 2.5"}, "Marcus's_barrier_eV": {"HSE06": "over 2.5", "DD-r²SCAN": "over 2.5", "HISS": "over 2.5", "r²SCAN": "over 2.5"}, "emitted_light_eV": {"HSE06": 4.98, "DD-r²SCAN": 5.82, "HISS": 5.66, "r²SCAN": 4.97}, "its_width_at_0_K_eV": {"HSE06": 0.78, "DD-r²SCAN": 0.8, "HISS": 0.8, "r²SCAN": 0.75}, "absorbed_light_that_frees_the_carrier_eV": {"HSE06": 7.79, "DD-r²SCAN": 9.15, "HISS": 8.98, "r²SCAN": 7.01}, "doubts_on_the_cross_section": "In HSE06 the capture releases over three times its relaxation energy, where one vibration gives far too little, and other routes usually take over.", "direct_multiphonon_cross_section_at_300_K_cm²": {"HSE06": "under 1e-24", "DD-r²SCAN": "under 1e-24", "HISS": "under 1e-24", "r²SCAN": "under 1e-24"}, "in_HSE06": {"coupling_eV_per_u½Å": 0.012, "coupling_taken_at": "La_Al–v_Al(0)", "Sommerfeld_factor_at_300_K": 1.0}}, "hole_capture": {"reaction": "La_Al–v_Al(-1) + h⁺ → La_Al–v_Al(0)", "centre": "attractive", "energy_released_eV": {"HSE06": 1.54, "DD-r²SCAN": 2.6, "HISS": 2.06, "r²SCAN": 0.87}, "barrier_rests_on_an_extended_curve_in": "HSE06, DD-r²SCAN, HISS and r²SCAN", "barrier_on_the_curves_eV": {"HSE06": 0.01, "HISS": 0.04, "r²SCAN": 0.01}, "Marcus's_barrier_eV": {"HSE06": 0.0, "DD-r²SCAN": 0.13, "HISS": 0.02, "r²SCAN": 0.01}, "emitted_light_eV": {"HSE06": 0.32, "DD-r²SCAN": 1.0, "HISS": 0.47, "r²SCAN": 0.14}, "its_width_at_0_K_eV": {"DD-r²SCAN": 0.72}, "absorbed_light_that_frees_the_carrier_eV": {"HSE06": 3.14, "DD-r²SCAN": 4.33, "HISS": 3.79, "r²SCAN": 2.18}, "doubts_on_the_cross_section": "An attractive centre often captures much faster through its hydrogen-like states.", "direct_multiphonon_cross_section_at_300_K_cm²": {"HSE06": 8.7e-15, "DD-r²SCAN": 2.7e-16, "HISS": 4.5e-15, "r²SCAN": 9.7e-15}, "its_range_among_the_hybrids_in_decades": 1.5, "in_HSE06": {"coupling_eV_per_u½Å": 0.0089, "coupling_taken_at": "La_Al–v_Al(0)", "Sommerfeld_factor_at_300_K": 15.0, "coefficient_at_300_K_cm³_per_s": 6.9e-08, "cross_section_cm²": {"150 K": 1.7e-14, "450 K": 5.7e-15}, "its_activation_energy_near_300_K_eV": -0.03}}, "agreement_between_methods": {"the_level_lies": {"in the gap's lower half": "HSE06, DD-r²SCAN, HISS and r²SCAN"}, "the_lower_barrier_on_the_curves_is": {"the hole's": "HSE06, DD-r²SCAN, HISS and r²SCAN"}, "the_electron's_capture_is": {"inverted": "HSE06, DD-r²SCAN, HISS and r²SCAN"}, "the_hole's_capture_is": {"inverted": "HSE06, DD-r²SCAN, HISS and r²SCAN"}, "range_of_λ_among_the_hybrids_as_percent_of_its_mean": 16}, "atoms_in_HSE06": {"orbital_that_takes_the_carrier": "By Löwdin's projections at x = 0.5 and one k-point, which can make like atoms differ, it has 66% on O6 (mostly p) and 14% on O13 (mostly p), and 4% on the half of the atoms that is furthest from the defect.", "bonds_and_near_distances_that_change_most_Å_from_0_to_-1": ["O6–O13 2.26 → 2.45", "Al4–O14 1.867 → 1.988", "O12–Al3 1.876 → 1.996", "O6–Al4 1.952 → 1.837", "O6–Al3 1.855 → 1.754", "O13–Al6 1.897 → 1.798", "Al5–O6 1.930 → 1.841", "O6–O3 3.230 → 3.148", "O6–O4 4.121 → 4.057"], "columns": "atom | place at x = 0, in Å from the defect's middle | move to x = 1, in Å | moments at x = 0 and 1, in μB | Bader charges likewise", "nearest_atoms": ["O1 | 0.27 1.26 -0.08 | 0.10 0.04 0.02 | 0.02 0.00 | -0.89 -0.91", "La1 | 0.65 -1.12 -0.35 | -0.06 0.04 0.01 | 0.00 0.00 | 2.17 2.18", "O2 | 0.26 2.67 -0.33 | -0.01 0.03 0.03 | 0.00 0.00 | -0.89 -0.88", "Al1 | 1.07 1.29 1.60 | -0.01 0.00 0.05 | 0.00 0.00 | 2.57 2.56", "Al2 | 1.22 1.36 -1.76 | 0.02 0.00 0.00 | 0.00 0.00 | 2.57 2.57", "O3 | -1.97 -1.75 -0.27 | 0.00 -0.02 0.00 | 0.01 0.00 | -1.67 -1.68", "O4 | -0.45 -1.47 1.96 | 0.00 -0.01 0.00 | 0.00 0.00 | -1.68 -1.68", "O5 | -2.81 -0.14 2.07 | 0.00 -0.01 0.01 | 0.01 0.00 | -1.70 -1.71", "O6 | -2.34 1.46 -0.25 | 0.03 -0.10 -0.03 | 0.71 0.00 | -1.06 -1.70", "O7 | 0.05 -3.17 -0.19 | 0.01 0.01 0.00 | 0.00 0.00 | -1.60 -1.60", "O8 | -0.53 1.23 2.19 | -0.01 0.00 0.00 | 0.00 0.00 | -1.70 -1.71", "O9 | 2.89 -1.60 -0.16 | -0.03 0.00 0.00 | 0.00 0.00 | -1.65 -1.66", "O10 | 2.62 1.25 -0.30 | 0.06 -0.01 -0.04 | 0.00 0.00 | -1.69 -1.70", "O11 | -0.46 -1.52 -2.43 | 0.00 -0.01 0.00 | 0.00 0.00 | -1.66 -1.66", "Al3 | -1.39 2.74 -1.21 | -0.05 -0.10 0.09 | 0.01 0.00 | 2.59 2.59", "Al4 | -3.61 1.17 1.20 | 0.11 0.00 -0.10 | 0.01 0.00 | 2.59 2.59", "Al5 | -3.72 1.22 -1.57 | 0.04 0.03 0.07 | 0.01 0.00 | 2.58 2.58", "O12 | -0.59 3.93 -2.42 | 0.01 -0.02 0.01 | 0.00 0.00 | -1.72 -1.72", "O13 | -4.35 2.50 -0.21 | -0.10 0.04 -0.01 | 0.15 0.00 | -1.60 -1.72", "O14 | -5.32 1.13 1.96 | 0.02 -0.01 -0.01 | 0.00 0.00 | -1.73 -1.72", "Al6 | -6.04 2.63 -1.05 | 0.00 0.00 0.01 | 0.01 0.00 | 2.59 2.58"]}, "curves_in_HSE06": {"columns": "x | Q in u½Å | the cell's energy in eV above its own minimum, of La_Al–v_Al(0) | of La_Al–v_Al(-1). Brackets mark a point that the curve leaves out, as one charge's electrons are changing their state there or before it, and a dash one that wasn't obtained.", "points": ["-1.52 | -2.88 | 2.608 | 7.421", "-1.12 | -2.13 | 1.406 | 5.320", "-0.74 | -1.41 | 0.606 | 3.605", "-0.37 | -0.70 | 0.148 | 2.243", "0.00 | 0.00 | 0.000 | 1.203", "0.25 | 0.47 | 0.065 | 0.681", "0.50 | 0.95 | 0.249 | 0.305", "0.75 | 1.42 | 0.525 | 0.077", "1.00 | 1.90 | (0.819) | 0.000", "1.34 | 2.54 | (1.143) | 0.143", "1.69 | 3.21 | – | 0.606", "2.05 | 3.88 | – | 1.406", "2.42 | 4.58 | – | 2.607"]}, "host_crystal": {"primitive_cell_Å": ["-4.7596 0.0000 0.0000", "2.3798 -4.1219 0.0000", "-2.3798 1.3740 4.3321"], "supercell_matrix": [[-2, -3, -1], [0, 2, -1], [3, 0, -1]], "nearest_image_Å": 12.7, "means_over_directions_in_r²SCAN": {"optical_permittivity": 3.1, "static_permittivity": 10.1, "mean_longitudinal_optical_phonon_meV": 108}, "masses_of_one_band_and_valley_in_HSE06": {"electron": {"density_of_states": 0.38, "harmonic_mean": 0.38}, "hole": {"density_of_states": 2.1, "harmonic_mean": 0.9}}}, "notes_on_the_results": {"notes_with_values_in_HSE06_unless_they_name_another_method": ["This La_Al–v_Al(0) lies 0.52 eV above the lowest that was found at that charge, and so is metastable. The level between the two charges' lowest states is at 2.06 eV from the valence band's edge.", "The search for starts, in HSE06 or r²SCAN, met a state well under its own lowest La_Al–v_Al(0), at this charge or another, in which the host had rearranged further or another defect had formed. That state wasn't taken as a start.", "The search for starts, in HSE06 or r²SCAN, met a state a little under its own lowest La_Al–v_Al(-1), at this charge or another, in which the host had rearranged further or another defect had formed. That state wasn't taken as a start.", "In HSE06 the carrier changes its orbital on the defect between the minima. The curves keep to one orbital, so barriers beyond that change are less sure."]}, "run_times": ["HSE06 relaxation and search for lower electronic states in our DFT code, 4 runs (189 atoms): 20 to 42 s each on one H100.", "HSE06 in our DFT code: both charges' relaxations, the points of both curves, and the searches for lower electronic states (189 atoms): 166 s on one H100.", "HSE06 relaxation of the perfect supercell, and band edges in the primitive cell, in our DFT code (190 atoms): 22 s on one H200.", "HSE06 electron–phonon couplings with the band edges in our DFT code (189 atoms): 111 s on one H100.", "DD-r²SCAN in our DFT code: both charges' relaxations, the points of both curves, and the searches for lower electronic states (189 atoms): 251 s on one H100.", "DD-r²SCAN relaxation of the perfect supercell, and band edges in the primitive cell, in our DFT code (190 atoms): 14 s on one H200.", "HISS in our DFT code: both charges' relaxations, the points of both curves, and the searches for lower electronic states (189 atoms): 216 s on one H100.", "HISS relaxation of the perfect supercell, and band edges in the primitive cell, in our DFT code (190 atoms): 28 s on one H200.", "r²SCAN in our DFT code: both charges' relaxations, the points of both curves, and the searches for lower electronic states (189 atoms): 916 s on 32 vCPUs (AMD EPYC 9755).", "r²SCAN relaxation of the perfect supercell, and band edges in the primitive cell, in our DFT code (190 atoms): 12 s on 32 vCPUs (AMD EPYC)."]}